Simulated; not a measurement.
{"formula": "Cr(NH3)4ICl2", "space_group": "C2/m", "property": "Bader charges", "method": {"name": "r²SCAN+U+rVV10 (U = 1 eV on Cr), with Bader's analysis of the density", "program": "our DFT code", "known_error": "In our tests on over 100 crystals, our DFT code's and VASP's mean charges of an element differed by 0.01 e in the median, and by about 0.3 e at most, in perchlorates, where our DFT code's match a calculation with all the electrons."}, "notes": ["A Bader charge is not an oxidation state: in a salt it's usually smaller, and in an alloy it also counts how the atoms share the space.", "Our own script averages the atoms' charges, and gives any maximum of the density on a bond between two like atoms of a non-metal or metalloid to those atoms.", "The values leave out spin–orbit coupling.", "The remaining notes are on the crystal's structure and ground state.", "In our tests on oxides, the gap in r²SCAN with a U missed measured ones by 0.5 eV on average, and was about as often too wide as too narrow.", "With spin–orbit coupling a gap in r²SCAN+U+rVV10 is usually too narrow, so it needn't be nearer the real one than the gap without.", "r²SCAN+U+rVV10 can choose the wrong magnetic order, or give one to a crystal that really has none."], "caution": "The crystal's structure or ground state is in some doubt; see the notes after the results.", "structure": {"cell": {"a": 9.803, "b": 8.453, "c": 5.906, "beta": 109.32}, "sites": [["Cr", "2a", 0, 0, 0], ["N", "8j", 0.1281, 0.1725, 0.2208], ["H", "8j", 0.0903, 0.203, 0.3561], ["H", "8j", 0.1369, 0.2751, 0.1359], ["H", "8j", 0.2319, 0.133, 0.2983], ["I", "2d", 0, 0.5, 0.5], ["Cl", "4i", 0.1604, 0, 0.7813]], "relaxed_in": "r²SCAN+U+rVV10 (U = 1 eV on Cr)", "starting_structure": "a calculated one from the Materials Project"}, "values": {"mean_charges_e": {"Cr": 1.75, "N": -1.18, "H": 0.42, "I": -0.71, "Cl": -0.7}, "mean_basin_volumes_Å3": {"Cr": 8.6, "N": 14.3, "H": 3.8, "I": 53.6, "Cl": 32.2}}, "ground_state": {"method": "r²SCAN+U+rVV10", "program": "our DFT code", "energy_above_hull_meV_per_atom": 0, "magnetic_order": "antiferromagnetic", "kind_of_order_is_decided_in_this_method": false}, "notes_on_the_results": {"notes": ["The remaining notes are on the crystal's structure and ground state.", "The magnetic order is undecided, since the lowest states are too close to rank with confidence.", "The gap depends on the order: in r²SCAN+U+rVV10 and on the same k-points, another state, with a net moment of 3.0 μB per formula unit, has a gap that is 0.11 eV narrower."]}, "run_times": {"this_property": ["Our DFT code, r²SCAN+U+rVV10 single point with Bader charges (40 atoms, 98 k-points, spin-polarised): 39 s on 16 vCPUs (AMD EPYC)."]}}